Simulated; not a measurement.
{"formula": "Ni12Pt3Al", "space_group": "P4/mmm", "property": "magnetocrystalline anisotropy and orbital moments", "method": {"name": "r²SCAN with spin–orbit coupling, in the projected form, by second variation, summed by tetrahedra, without the spins' canting", "program": "dft", "known_error": "On 20 ferromagnetic metals in our tests, given their measured structures and orders, it had the measured easy direction for 16 and the anisotropy constant within a factor of two for 10, but another order can reverse its sign. r²SCAN has no unique form for spins that can tilt. On 60 random magnets with small cells, in the DFT code but with smearing, older PAW data and coarser k-meshes, the spin–orbit part in its multicollinear form, which we trust less, differed from the projected form's by a median of 21%, and had the other sign for 6."}, "notes": ["With so heavy an element, second variation can be a third off a self-consistent result.", "The anisotropy is for 0 K, and includes the dipolar energy. We haven't tested the orbital moments against measurements.", "An element's sites are numbered as they come in the structure.", "The remaining notes are on the crystal's structure and ground state.", "r²SCAN can give a metal moments that are too large, or that the real one lacks, and can choose the wrong order."], "structure": {"cell": {"a": 3.606, "c": 14.347}, "sites": [["Ni", "1a", 0, 0, 0], ["Ni", "1b", 0, 0, 0.5], ["Ni", "2g", 0, 0, 0.2547], ["Ni", "4i", 0, 0.5, 0.1272], ["Ni", "4i", 0, 0.5, 0.3804], ["Pt", "1c", 0.5, 0.5, 0], ["Pt", "2h", 0.5, 0.5, 0.2527], ["Al", "1d", 0.5, 0.5, 0.5]], "relaxed_in": "r²SCAN", "starting_structure": "a calculated one from the Materials Project"}, "values": {"anisotropy_constant_MJ_per_m3": -1.21, "anisotropy_energy_meV_per_magnetic_atom": -0.12, "easy_plane_at_right_angles_to": "c", "direction_is_clear_of_the_k_point_error": true, "field_that_turns_it_out_of_the_plane_T": 5.4, "spin_magnetisation_T": 0.57, "orbital_moments_μB": {"spins along c": {"Ni1": 0.021, "Ni2": 0.024, "Ni3": 0.001, "Ni4": 0.051, "Ni5": 0.036, "Pt1": 0.101, "Pt2": 0.113}, "spins along a": {"Ni1": 0.064, "Ni2": 0.034, "Ni3": 0.042, "Ni4": 0.029, "Ni5": 0.02, "Pt1": 0.096, "Pt2": 0.124}}}, "ground_state": {"method": "r²SCAN", "program": "dft", "energy_above_hull_meV_per_atom": 39, "magnetic_order": "ferromagnetic"}, "notes_on_the_results": {"notes": ["Spin–orbit coupling is added to the collinear state by second variation. In r²SCAN the spin moments within atomic spheres are Ni1 0.92, Ni2 0.53, Ni3 0.80, Ni4 0.91, Ni5 0.58, Pt1 0.32, Pt2 0.33, Al −0.04 μB. The magnetic atoms are taken to be those of Ni1, Ni2, Ni3, Ni4 and Ni5.", "The spins lie in the plane at right angles to c. Along c they cost 0.117 meV per magnetic atom more, so K = −1.21 MJ/m³, to within about 0.12 from the k-points and how they are summed.", "In meV per magnetic atom, the energy along a less that along c is made of −0.121 from spin–orbit coupling in second variation with smearing, +0.004 from removing the smearing and −0.001 from the dipolar fields between the atoms (without a sample's shape). Half the change in each element's spin–orbit energy is Ni +0.022, Pt −0.172, Al +0.000. That splits what two elements cause together equally between them, and would add up to the first part if second order were exact.", "Orbital moments are means over a site's atoms, projected on orthogonalised (Löwdin) atomic orbitals, in second variation, and positive where parallel to the atom's spin.", "As a magnet it has no easy axis, and so no magnetic hardness.", "The dipolar part is summed over the spin density of the run without spin–orbit coupling. It leaves out each atom's field on itself, taking an atom to be all the points that lie nearest to it.", "In its projected form, r²SCAN sees the spin density only along the direction that is being tested, so a tilt of the spins away from that direction has no exchange field. Symmetry lets the spins cant when they lie along some of these directions. The projected form leaves out the energy of that canting, which can exceed the whole anisotropy, and reverse its sign.", "The finest k-mesh has 5,400 points. The directions' energies are summed on it by tetrahedra, which have no smearing but converge more slowly with the k-mesh. The density, the spin and orbital moments and the elements' shares have a Gaussian smearing of 0.1 eV. The PAW data and the cutoff, of 627 eV, are the defaults of the DFT code."]}, "run_times": {"this_property": ["r²SCAN single point (16 atoms, 200 k-points, spin-polarised): 34 s on 8 vCPUs (Intel Xeon).", "NumPy and SciPy, dipolar sum over the spin density: 8 s on 8 vCPUs (Intel Xeon).", "r²SCAN single point with force-theorem magnetic anisotropy, continued from the converged state, 2 runs (16 atoms, 200 k-points, spin-polarised): 5.1 min (1,600-point k-mesh for the non-self-consistent bands) and 13 min (5,400-point k-mesh for the non-self-consistent bands) on 8 vCPUs (Intel Xeon).", "Together these used 2.5 vCPU-hours."]}}